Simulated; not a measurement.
{"formula": "NaTl2AsCl6", "space_group": "R-3", "property": "relaxed structure and formation energy", "method": {"name": "r²SCAN+rVV10", "program": "our DFT code"}, "notes": ["A learned potential took the relaxation's first steps, and DFT finished it. No distortion of lower symmetry was looked for, except any that an order of spins or orbitals brings, so the crystal may be unstable against one.", "The values with spin–orbit coupling rest on a further run, with no atom moved. All the others leave it out. In our tests on six compounds, our DFT code and VASP differed by 0.01 eV per atom on average in the coupling's effect on the formation energy.", "The hull is built from a list of measured and predicted phases of these elements, in the same method. Most of those were relaxed by a learned potential and then loosely by DFT, which in a few left the potential's cell as it was.", "Without spin–orbit coupling, which lowers free atoms of Tl, Pb, Bi and Po, the cohesive energy is too high.", "Through its 6 Cl, Na shares faces with 2 Tl, edges with 6 Tl, and corners with 6 As. Through its 9 Cl, Tl shares faces with 1 Na and 1 As, edges with 3 Na, 6 Tl and 3 As, and corners with 6 Tl. Through its 6 Cl, As shares faces with 2 Tl, edges with 6 Tl, and corners with 6 Na.", "The formation energy is relative to bcc Na, hcp Tl, grey As and Cl₂ molecules.", "Our list of phases has no other structure of this formula, so none was compared.", "Without spin–orbit coupling, the gap in r²SCAN+rVV10 of a halide of Tl or Pb is typically about 10% too narrow."], "structure": {"cell": {"a": 7.335, "c": 17.059}, "sites": [["Na", "3a", 0, 0, 0], ["Tl", "6c", 0, 0, 0.2542], ["As", "3b", 0, 0, 0.5], ["Cl", "18f", 0.0206, 0.4465, 0.25]], "relaxed_in": "r²SCAN+rVV10", "before_relaxation": {"source": "a calculated one from the Alexandria database", "space_group": "R-3", "cell": {"a": 7.531, "c": 17.569}, "sites": [["Na", "3a", 0, 0, 0], ["Tl", "6c", 0, 0, 0.2627], ["As", "3b", 0, 0, 0.5], ["Cl", "18f", 0.028, 0.4456, 0.2495]]}}, "values": {"formation_energy_eV_per_atom": -1.254, "energy_above_hull_meV_per_atom": 30, "cohesive_energy_eV_per_atom": 2.93, "band_gap_eV": 3.48, "gap_is_direct": false, "least_direct_gap_eV": 3.57, "density_g_per_cm3": 4.51, "volume_Å3_per_atom": 26.49, "magnetic_order": "none", "formation_energy_with_spin_orbit_eV_per_atom": -1.215, "band_gap_with_spin_orbit_eV": 3.44, "least_direct_gap_with_spin_orbit_eV": 3.54, "dimensions_of_bonding": 3, "is_polar": false, "nearest_neighbours_Å": {"As–Cl": 2.49, "Na–Cl": 2.7, "Tl–Cl": 3.2}, "neighbours": {"Na": "6 Cl at 2.70 Å [NaCl₆ octahedron, angles 85 to 95°]", "Tl": "9 Cl (3 at 3.20, 3 at 3.44 and 3 at 3.71 Å) [3 more Cl at 4.14 Å]", "As": "6 Cl at 2.49 Å [AsCl₆ octahedron]", "Cl": "1 As at 2.49 Å, 1 Na at 2.70 Å and 3 Tl (1 at 3.20, 1 at 3.44 and 1 at 3.71 Å)"}, "lowest_mixture_of_other_formulas": [{"formula": "Tl3As2Cl9", "space_group": "P321", "share_of_atoms": 0.7, "formation_energy_eV_per_atom": -1.048, "structure_is_by_analogy": true}, {"formula": "NaCl", "space_group": "Fm-3m", "share_of_atoms": 0.2, "formation_energy_eV_per_atom": -2.147, "structure_is_from": "the Materials Project"}, {"formula": "TlCl", "space_group": "Pm-3m", "share_of_atoms": 0.1, "formation_energy_eV_per_atom": -1.214, "structure_is_from": "the Materials Project"}], "energy_above_that_mixture_meV_per_atom": 30}, "notes_on_the_results": {"notes": ["No moments survive from a start with parallel spins.", "The band gap is indirect, from a point near k = (0.17, 0.17, 1.5) to the zone-boundary point k = (0.5, 0, 0.5). The least direct gap lies at the zone-boundary point k = (0, 0, 1.5). Here k is in the reciprocal axes of the conventional cell."], "on_the_method": {"known_error": "On compounds with a large volume per atom in our tests, it missed measured formation enthalpies by 0.06 eV per atom and volumes by 1.7% on average. Its competing phases and elements may have used any of our builds. Put on one zero, their energies agreed within 0.13 meV per atom in nine of ten, but about one magnetic run in fifty ended in another state."}}, "run_times": {"relaxation_and_ground_state": ["The learned potential PET-MAD, first guess at the structure, which DFT may not use (10 atoms): 12 s on 4 vCPUs (AMD EPYC).", "Our DFT code, r²SCAN+rVV10 single point, 2 runs (10 atoms): 4 s (3×3×3 k-mesh) and 15 s (50 k-points, spin-polarised) on 4 vCPUs (Intel Xeon).", "Our DFT code, r²SCAN+rVV10 relaxation, 2 runs (10 atoms): 8 s (50 k-points, 6 steps) and 8 s (162 k-points, 2 steps) on 16 vCPUs (Intel Xeon).", "Our DFT code, r²SCAN+rVV10 single point with band energies, 2 runs (10 atoms, 50 k-points): 10 s (bands at 41 k-points) and 15 s (bands at 26 k-points) on 4 vCPUs (Intel Xeon).", "Our DFT code, r²SCAN+rVV10+SOC single point with band energies (10 atoms, 3×3×3 k-mesh, bands at 9 k-points): 8 s on 16 vCPUs (Intel Xeon).", "Together these used 10 vCPU-minutes."]}}